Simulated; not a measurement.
{"formula": "Cs2RuBr5Cl", "space_group": "I4mm", "property": "Bader charges", "method": {"name": "r²SCAN+rVV10, with Bader's analysis of the density", "program": "our DFT code", "known_error": "In our tests on over 100 crystals, our DFT code's and VASP's mean charges of an element differed by 0.01 e in the median, and by about 0.3 e at most, in perchlorates, where our DFT code's match a calculation with all the electrons."}, "notes": ["A Bader charge is not an oxidation state: in a salt it's usually smaller, and in an alloy it also counts how the atoms share the space.", "Our own script averages the atoms' charges, and gives any maximum of the density on a bond between two like atoms of a non-metal or metalloid to those atoms.", "The remaining notes are on the crystal's structure and ground state.", "Without a U, the gap in r²SCAN+rVV10 of a compound with moments on an open d shell can be several times too narrow.", "r²SCAN+rVV10 can choose the wrong magnetic order, or give one to a crystal that really has none."], "caution": "The crystal's structure or ground state is in some doubt; see the notes after the results.", "values": {"mean_charges_e": {"Cs": 0.85, "Ru": 1.18, "Br": -0.47, "Cl": -0.51}, "mean_basin_volumes_Å3": {"Cs": 35.7, "Ru": 13.8, "Br": 34.9, "Cl": 30.7}}, "structure": {"cell": {"a": 7.527, "c": 10.282}, "sites": [["Cs", "4b", 0, 0.5, 0], ["Ru", "2a", 0, 0, 0.2492], ["Br", "2a", 0, 0, 0.4892], ["Br", "8c", 0.2362, 0.2362, 0.2499], ["Cl", "2a", 0, 0, 0.0234]], "relaxed_in": "r²SCAN+rVV10", "starting_structure": "a calculated one from the Alexandria database"}, "ground_state": {"method": "r²SCAN+rVV10", "program": "our DFT code", "energy_above_hull_meV_per_atom": 3, "magnetic_order": "antiferromagnetic"}, "notes_on_the_results": {"notes": ["The remaining notes are on the crystal's structure and ground state.", "The ground state leaves out spin–orbit coupling, which is strong on Ru, and can change or remove the moments, and with them the order and any gap."]}, "run_times": {"this_property": ["Our DFT code, r²SCAN+rVV10 single point with Bader charges (18 atoms, 64 k-points, spin-polarised): 16 s on 16 vCPUs (AMD EPYC)."]}}